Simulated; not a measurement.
{"step": "Ir(CH2CHCH2)(CO)3* + O* → Ir(CH2CHCH)(CO)3* + OH*", "face": "Ir(111)", "about": "Part of a network of reactions for the thermal atomic layer deposition of Ir on itself. The slab was cut from the crystal at rev-vdW-DF2's lattice (a = 3.859 Å), and is 11.1 Å thick, with its lowest 67% of atoms held. In rev-vdW-DF2's tests of this slab with Cl, CO and an adatom, a finer k-mesh than the energies' moved an energy of adsorption by up to 0.02 eV (1.0%), a wider cell (where the site was the same) by 0.05 eV (2.3%), and more held layers by 0.06 eV (2.9%), where the percentages are of those energies' mean size.", "method": "Plane-wave PAW DFT in our DFT code. rev-vdW-DF2 made the structures and vibrations, from starts that learned potentials proposed, and r²SCAN+rVV10, optB88-vdW and RPBE are single points on those structures. optB88-vdW is close kin to rev-vdW-DF2, so their agreement shows little, and RPBE has no dispersion, so it binds large fragments too weakly. A star marks what is adsorbed. Each fragment is alone in its cell on a clean face, where a film that grows is crowded and rough. Energies are electronic, with no zero-point energy unless they say so. The slab is Ir150, with its lowest 100 atoms held, in a cell of 1.61 nm² by 30 Å, with a dipole correction. Its k-mesh is 2×2 shifted for structures and 3×3 shifted for energies, which are extrapolated from a Gaussian smearing of 0.2 eV. Each energy had a search for lower electronic states. rev-vdW-DF2's also tested for a magnet, and the other methods have spin only where it found one. Wavenumbers are with the slab held still, so by the reduced mass the stretch of a bond to one of its atoms is too low, by up to about half where that atom is much the lighter. Reactants and products are each at their lowest found, and apart, from runs that aren't among those timed here. For a metal complex that any cycle doses, a whole silane, H2, O2, O3 and N2O, that is only among the forms in which it lands from the gas. Atoms count as bonded within 1.22 times the sum of their covalent radii plus 0.1 Å, and hollows of different stacking aren't told apart.", "search": "The learned potential PET-MAD began 18 scans and 40 guesses with the bonds half made, and refined the lowest, which it also tried at 24 other places. Another learned potential climbed from 32 copies of the lowest tops. A second search began from a low pose of Ir(CH2CHCH2)(CO)3* that DFT had relaxed. DFT tried 7 of the lowest paths, and a lower one may exist. Moves between sites and conformers are taken to be faster than the step. One calculator jumped between all these structures, which is the likely cause of any warning on its trajectory's energy.", "known_errors": ["Against 15 barriers of small molecules on Ru, Rh, Ir and NiAl, derived from measurements (three are those of functionals that match molecular beams, one of them RPBE), the mean absolute error was 0.41 eV (46% of the mean size) in rev-vdW-DF2, 0.50 (55%) in r²SCAN+rVV10, 0.35 (39%) in optB88-vdW and 0.16 (18%) in RPBE. On average rev-vdW-DF2 put the 7 from the gas 0.56 eV (77%) too low, the 5 splittings on the surface 0.29 eV (31%) too low and the 3 recombinations 0.28 eV (22%) too high. In rev-vdW-DF2, 29 differences between them of over 0.2 eV (0.87 on average) were 58% off, and 86% had the right sign. So rev-vdW-DF2 missed our pass mark (0.2 eV and 25%, with differences under 50% off and 85% right in sign). RPBE met it. Trends between faces are barely tested. No measured case had a halogen, a precursor or a large ligand, or was on Mo or a silicide.", "In all 26 whole reactions that were checked against tabulated enthalpies (of metal halides, carbonyls and RuO₄), all four methods put the way from the gaseous precursor to the film too far uphill, by a mean 1.6 to 1.9 eV a molecule (47% to 57% of the mean size). Their spread doesn't show this error, and how it's shared among the steps is unknown.", "A random 162 steps were searched again on PET-MAD alone, about three times as hard and from another seed. In rev-vdW-DF2 its top was over 0.1 eV lower (about 14% of a typical barrier) in 24, and that much higher in 11. Only 10 of the lower ones were converged saddles that lead to the products, and those were at most 0.5 eV lower.", "As a test of the program alone, VASP made r²SCAN+rVV10 single points on the same structures for 1099 steps of smaller fragments without spin. Its barriers differed from our DFT code's by a mean 0.004 eV (0.6% of their mean size), and by at most 0.03."], "outcome": "The top is a saddle that was converged on DFT's forces, with a negative curvature along its mode. DFT relaxations from its two sides gave the structures before and after it. Those could stop at 0.05 eV/Å, so either may be a shelf and no true minimum.", "top_above_the_reactants_eV": {"rev-vdW-DF2": 1.37, "r²SCAN+rVV10": 1.43, "optB88-vdW": 1.45, "RPBE": 1.72, "range": "0.35 eV, 23% of their mean size (0.08 eV without RPBE)"}, "reaction_energy_eV": {"rev-vdW-DF2": 0.29, "r²SCAN+rVV10": 0.26, "optB88-vdW": 0.29, "RPBE": 0.31, "range": "0.05 eV, 17% of their mean size (0.03 eV without RPBE)", "signs": "agree"}, "rates": {"about": "By transition-state theory, at kT/h over the highest in free energy of the top and the two sides, with no tunnelling, diffusion or count of equivalent paths. Where two fragments meet, a constant is per site, and is to be multiplied by both coverages. The adsorbate's atoms vibrate harmonically on a rigid slab, with imaginary modes and those under 50 cm⁻¹ raised to that, which understates the entropy of what is loosely bound.", "°C": [200, 300, 400], "forward": {"rev-vdW-DF2_zero_point_change_to_the_top_eV": -0.19, "rev-vdW-DF2_prefactor_over_the_top_at_300_°C_per_s": "1.4e+12", "log10_rate_constant_per_s": {"rev-vdW-DF2": [-0.4, 1.8, 3.4], "r²SCAN+rVV10": [-1.0, 1.3, 3.0], "optB88-vdW": [-1.3, 1.1, 2.8], "RPBE": [-4.2, -1.3, 0.7], "range": [3.8, 3.1, 2.7], "range_without_RPBE": [0.9, 0.7, 0.6]}}, "backward": {"rev-vdW-DF2_zero_point_change_to_the_top_eV": -0.18, "rev-vdW-DF2_prefactor_over_the_top_at_300_°C_per_s": "2.2e+11", "log10_rate_constant_per_s": {"rev-vdW-DF2": [1.8, 3.5, 4.7], "r²SCAN+rVV10": [0.9, 2.7, 4.0], "optB88-vdW": [0.9, 2.7, 4.0], "RPBE": [-1.7, 0.6, 2.2], "range": [3.5, 2.9, 2.5], "range_without_RPBE": [0.9, 0.8, 0.7]}}}, "in_rev-vdW-DF2": {"apart": {"Ir(CH2CHCH2)(CO)3*": "Ir to 3 Ir; C to 1 Ir (×2); C to 3 Ir", "O*": "O to 3 Ir", "Ir(CH2CHCH)(CO)3*": "Ir to 3 Ir; C to 1 Ir (×4)", "OH*": "O to 2 Ir"}, "along_the_path": {"before": {"eV_against_the_top_on_the_structures_mesh": -1.15, "parting_C7–H8_Å": 1.1, "forming_H8–O16_Å": 2.29, "bonded": "Ir to 3 Ir; C to 1 Ir (×3); C to 3 Ir; O to 3 Ir"}, "top": {"eV_against_the_top_on_the_structures_mesh": 0.0, "parting_C7–H8_Å": 1.4, "forming_H8–O16_Å": 1.22, "bonded": "Ir to 3 Ir; C to 1 Ir (×3); C to 3 Ir; O to 2 Ir"}, "after": {"eV_against_the_top_on_the_structures_mesh": -0.56, "parting_C7–H8_Å": 2.31, "forming_H8–O16_Å": 0.98, "bonded": "Ir to 3 Ir; C to 1 Ir (×3); C to 3 Ir; O to 2 Ir"}}, "at_the_top": {"bonds_to_the_slab_Å": {"Ir1–Ir(s)": [2.63, 2.71, 2.84], "C7–Ir(s)": [2.1], "C10–Ir(s)": [1.95], "C12–Ir(s)": [2.05, 2.08, 2.11], "C14–Ir(s)": [2.02], "O16–Ir(s)": [2.09, 2.09]}, "own_bonds_Å": {"Ir1–C2": 2.18, "Ir1–C5": 2.35, "C2–C5": 1.42, "C5–C7": 1.43, "C7–H8": 1.4, "Ir1–C10": 2.1, "C10–O11": 1.18, "Ir1–O13": 2.24, "C12–O13": 1.26, "Ir1–C14": 2.0, "C14–O15": 1.19, "H8–O16": 1.22}, "bader_charge_e": -1.16, "bader_charges_e": {"Ir1": 0.56, "C2": -0.13, "C5": -0.05, "C7": -0.28, "C10": 0.83, "O11": -1.06, "C12": 0.49, "O13": -1.05, "C14": 0.8, "O15": -1.08, "O16": -0.83}, "work_function_eV": {"clean": 5.75, "with_it": 5.51}, "d_band_centre_of_the_bonded_atoms_when_clean_eV": -2.13, "largest_move_of_a_slab_atom_Å": 0.24, "wavenumbers_cm-1": "1350i 64 78 81 100 128 152 168 206 213 221 230 272 276 300 329 378 380 400 412 424 428 451 475 485 490 499 511 580 766 825 926 950 1005 1093 1153 1204 1220 1271 1365 1383 1445 1758 1812 2882 3018 3043 3106", "structure_Å": "Ir1 0.00 0.00 2.29; C2 -0.10 -1.31 4.03; H3 0.54 -0.92 4.82; H4 -1.16 -1.41 4.27; C5 0.47 -2.17 3.05; H6 1.56 -2.27 3.04; C7 -0.27 -2.94 2.12; H8 0.06 -4.30 2.07; H9 -1.35 -2.97 2.34; C10 0.19 2.09 2.18; O11 0.25 2.79 3.13; C12 -2.56 0.32 1.36; O13 -2.21 0.28 2.57; C14 1.99 -0.10 2.13; O15 2.90 -0.01 2.88; O16 0.15 -5.43 1.62; Ir(s) 1.63 -0.46 0.17; Ir(s) 0.18 1.95 0.23; Ir(s) -1.18 -0.50 0.00; Ir(s) 0.14 -2.83 0.07; Ir(s) -3.95 -0.50 0.11; Ir(s) -2.59 1.94 0.06; Ir(s) -1.20 -5.23 0.03; Ir(s) 1.52 -5.20 0.07"}}, "notes": ["Whatever has over nine atoms other than H is in a wider cell than the rest. Each energy is taken against its own cell's clean slab."], "doubts": ["Some of these results are doubtful; see the notes after them."], "notes_on_the_results": {"doubts": ["Ir(CH2CHCH2)(CO)3* has a ligand that touches its Ir only by another atom than the usual C, which is 2.81 Å away.", "Ir(CH2CHCH2)(CO)3* is 0.35 eV higher in rev-vdW-DF2 in the lowest pose found with no bond past the usual limit."]}, "run_times": ["a search for a fragment's poses with the learned potential PET-MAD (165 atoms): 4,742 s on 16 vCPUs (AMD EPYC).", "a search for a step's saddles with the learned potential PET-MAD, 2 runs (166 atoms): 4,531 to 4,689 s each on 16 vCPUs (AMD EPYC).", "rev-vdW-DF2 search for a saddle and its ends in our DFT code, with the learned potential PET-MAD choosing the steps, 3 runs (166 atoms): 2,288 to 6,281 s each on 16 vCPUs (AMD EPYC, Intel Xeon).", "rev-vdW-DF2 relaxation of a slab in our DFT code (150 atoms): 177 s on 16 vCPUs (AMD EPYC).", "a run of our DFT code that needed more memory, 2 runs (150 to 166 atoms): 260 to 363 s each on 16 vCPUs (AMD EPYC, Intel Xeon).", "rev-vdW-DF2 single point on a slab in our DFT code, with a search for lower electronic states, 2 runs (150 to 166 atoms): 962 to 2,386 s each on 32 vCPUs (AMD EPYC, Intel Xeon).", "r²SCAN+rVV10 single point on a slab in our DFT code, with a search for lower electronic states, 2 runs (150 to 166 atoms): 475 to 698 s each on 16 vCPUs (AMD EPYC).", "optB88-vdW single point on a slab in our DFT code, with a search for lower electronic states, 2 runs (150 to 166 atoms): 189 to 359 s each on 16 vCPUs (AMD EPYC, Intel Xeon).", "RPBE single point on a slab in our DFT code, with a search for lower electronic states, 2 runs (150 to 166 atoms): 123 to 259 s each on 16 vCPUs (AMD EPYC, Intel Xeon).", "rev-vdW-DF2 single point on a slab in our DFT code, with a search for lower electronic states (150 atoms): 111 s on 16 vCPUs (AMD EPYC).", "searches for saddles and their ends with a learned potential, and not DFT (166 atoms): 22 s on one shared H100.", "rev-vdW-DF2 force constants of an adsorbate by finite differences in our DFT code, 3 runs (166 atoms): 1,804 to 5,694 s each on 16 vCPUs (AMD EPYC, Intel Xeon)."]}